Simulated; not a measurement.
{"formula": "Ce3AlC", "space_group": "Pm-3m", "property": "surface energy and work function", "of": {"face": "(1 1 1)", "terminations": ["C, with Ce3Al at 1.44 Å beneath it as cut", "Ce3Al, with C at 1.44 Å beneath it as cut"]}, "method": {"name": "r²SCAN on a slab", "program": "dft", "known_error": "In our r²SCAN tests on four faces of Fe and Ni, work functions were 0.25 to 1.0 eV too low, and Fe's mean surface energy matched measurement; other magnets' are untested."}, "notes": ["The slab was started in the crystal's magnetic order, and no other was tried at the face.", "Its f electrons can settle in other orbitals than the crystal's, which isn't checked directly. In our tests that moved a metal's surface energy by about 0.1 J/m², and made an oxide's far too high.", "The surface stress is rough: in our test on one face of a metal, it went from 0.8 to 1.9 N/m with the mesh and the thickness.", "The moments are sizes, for each element's outermost atoms, however deep those lie. Each is within a sphere whose radius is about 0.4 of its atom's shortest bond, so a change in that bond at the face changes the value by that alone.", "The cut breaks 13.9 Ce–Al (3.53 Å), 13.9 Ce–Ce (3.53 Å) and 7.0 Ce–C (2.49 Å) bonds per nm², for the two new faces together.", "The slab's two sides differ, so its energy and stress are their means, and any pair of numbers is in the order of the terminations.", "The slab is bare and stoichiometric. A learned potential (PET-OMat) chose its cut and starting positions, from which r²SCAN relaxed it, with its middle held. A reconstruction may have been missed, and no other thickness was tried.", "The remaining notes are on the crystal's structure and ground state.", "r²SCAN leaves the 4f electron of trivalent Ce at the Fermi level, which can make an insulator a metal. A partly filled 4f shell has several states in r²SCAN, and a calculation can end in one that is up to 0.1 eV per atom above the lowest.", "r²SCAN can give a metal moments that are too large, or that the real one lacks, and can choose the wrong order."], "caution": "Some of these results are doubtful; see the notes after them.", "structure": {"cell": {"a": 4.986}, "sites": [["Ce", "3c", 0, 0.5, 0.5], ["Al", "1a", 0, 0, 0], ["C", "1b", 0.5, 0.5, 0.5]], "relaxed_in": "r²SCAN", "starting_structure": "a calculated one from the Materials Project", "slab": {"atoms": 20, "thickness_A": 11.5, "surface_cell": {"a": 7.05, "b": 7.05, "gamma": 60.0}}}, "values": {"mean_surface_energy_J_per_m2": 1.19, "work_function_eV": [3.42, 3.04], "mean_tensile_surface_stress_averaged_over_directions_N_per_m": 0.7, "outer_atoms_move_out_from_slab_middle_A": [{"C": -0.71}, {"Ce": -0.05, "Al": -0.26}], "moment_within_spheres_of_topmost_atoms_μB": [{"Ce": 0.55}, {"Ce": 1.04}], "their_moment_within_spheres_in_the_crystal_μB": [{"Ce": 0.68}, {"Ce": 0.68}]}, "ground_state": {"method": "r²SCAN", "program": "dft", "energy_above_hull_meV_per_atom": 0, "magnetic_order": "ferromagnetic"}, "notes_on_the_results": {"notes": ["Those differ slightly, which adds to the error of any difference between the runs, and can by itself fail a check.", "Another cut of this face gives 1.17 J/m²."]}, "run_times": {"this_property": ["The learned potential PET-OMat, first guess at the structure, which DFT may not use (5 atoms): 11 s on 4 vCPUs (AMD EPYC).", "The learned potential PET-OMat, screening and relaxations of candidate slabs, 3 runs (at most 96 atoms): from 43 s (1 face) to 2.5 min (7 faces) on 16 vCPUs (AMD EPYC), summing to 4.0 min.", "r²SCAN relaxation in a fixed cell, 3 runs (15 atoms, spin-polarised, cell with vacuum): from 6.6 min (64 k-points, 5 steps) to 52 min (48 k-points, 7 steps) on 16 vCPUs (AMD EPYC), summing to 79 min.", "r²SCAN single point, 3 runs (15 atoms, spin-polarised, cell with vacuum): from 3.9 min (121 k-points) to 41 min (88 k-points) on 16 vCPUs, summing to 81 min.", "r²SCAN single point, 3 runs (5 atoms, spin-polarised): from 37 s (1,573 k-points) to 1.7 min (1,472 k-points) on 4 vCPUs (AMD EPYC), summing to 3.8 min.", "r²SCAN single point, 3 runs (spin-polarised): from 70 s (20 atoms, 64 k-points, cell with vacuum) to 4.9 min (40 atoms, 40 k-points, cell with vacuum) on 16 vCPUs (AMD EPYC), summing to 7.7 min.", "r²SCAN relaxation in a fixed cell, with its SCF unconverged, 2 runs (15 atoms, 48 k-points, spin-polarised, cell with vacuum): 7.6 to 8.7 min each on 16 vCPUs (AMD EPYC).", "r²SCAN single point, with its SCF unconverged (15 atoms, 88 k-points, spin-polarised, cell with vacuum): 20 min on 16 vCPUs (AMD EPYC).", "r²SCAN relaxation in a fixed cell, 2 runs (spin-polarised, cell with vacuum): 71 s (20 atoms, 36 k-points, 5 steps) and 6.1 min (40 atoms, 18 k-points, 10 steps) on 16 vCPUs (AMD EPYC).", "Together these used 58 vCPU-hours.", "These runs were for 5 cuts of its faces together."]}}